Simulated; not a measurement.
{"formula": "Ba4B11O20F", "space_group": "Cmc2_1", "property": "the band gap in LAK, TASK, mTASK or HLE17, semilocal stand-ins for a hybrid", "method": {"name": "a meta-GGA made for gaps, starting from the crystal as relaxed in r²SCAN", "program": "VASP 6.6.1", "settings": {"functional": "TASK"}, "run_in": "TASK", "in_general": "Each meta-GGA is self-consistent on the ground state's structure and magnetic order, without spin–orbit coupling. Against measured gaps, our mean signed errors for s–p semiconductors and for insulators over 4.5 eV were: TASK +0.1 and −0.5 eV, mTASK +0.4 and +0.5, LAK −0.2 and −2.4, HLE17 −0.3 and −1.7, and r²SCAN −0.6 and −2.5. All were low for oxides with empty d shells, and TASK averaged −0.7 in oxides and fluorides. VASP gives the levels, and our own scripts find the band edges. Any check in GPAW calls Libxc through a wrapper of our own for LAK and HLE17, and makes some of its PAW files afresh."}, "values": {"band_gap_in_TASK_in_eV": 7.63, "excess_of_the_least_direct_gap_over_the_band_gap_in_TASK_in_eV": 0}, "structure": {"cell": {"a": 18.841, "b": 10.727, "c": 8.648}, "sites": [["Ba", "4a", 0, 0.0845, 0], ["Ba", "4a", 0, 0.3283, 0.3689], ["Ba", "8b", 0.1728, 0.2519, 0.7037], ["B", "4a", 0, 0.3279, 0.7795], ["B", "8b", 0.0652, 0.4167, 0.0112], ["B", "8b", 0.148, 0.2536, 0.1033], ["B", "8b", 0.1627, 0.0993, 0.3143], ["B", "8b", 0.1798, 0.032, 0.0493], ["B", "8b", 0.19, 0.4671, 0.0295], ["O", "4a", 0, 0.2421, 0.6663], ["O", "4a", 0, 0.4761, 0.0544], ["O", "8b", 0.063, 0.369, 0.8481], ["O", "8b", 0.08, 0.3129, 0.1144], ["O", "8b", 0.1224, 0.4878, 0.5188], ["O", "8b", 0.1425, 0.1435, 0.0029], ["O", "8b", 0.1535, 0.0794, 0.4688], ["O", "8b", 0.1652, 0.0014, 0.214], ["O", "8b", 0.1713, 0.2185, 0.262], ["O", "8b", 0.203, 0.3409, 0.0395], ["O", "8b", 0.2434, 0.4471, 0.5291], ["F", "4a", 0, 0.0888, 0.2957]], "relaxed_in": "r²SCAN", "starting_structure": "a measured one from the Crystallography Open Database"}, "notes_on_the_results": {"notes": ["Band gap in TASK, by VASP, on the structure that r²SCAN gave: 7.63 eV, direct, at Γ.", "Band gap in r²SCAN itself, by our DFT code in the ground state: 5.59 eV, direct, at Γ."]}, "run_times": {"this_calculation": ["VASP, TASK ground state and band-edge search (72 atoms, 16 k-points): 56 min on 16 vCPUs (Intel Xeon)."]}}